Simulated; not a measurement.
{"formula": "CaCu6Au6", "space_group": "Immm", "property": "Mössbauer parameters", "of": {"nucleus": "197Au"}, "method": {"name": "r²SCAN", "program": "dft", "known_error": "Those of linear gold(I) were 11 to 38% too small, and those of square-planar gold(III) up to 1.9 mm/s off, most of all where the measured one is near zero."}, "notes": ["Spin–orbit coupling is left out, which can move the gradients at and beside Au. In our tests it moved some heavy elements' by next to nothing, and Bi's in Bi₂Se₃ by over half.", "The line was fitted to shifts from −1.47 to +2.45 mm/s, so one outside that range may be further off."], "structure": {"cell": {"a": 5.145, "b": 8.851, "c": 8.896}, "sites": [["Ca", "2a", 0, 0, 0], ["Cu", "4j", 0.5, 0, 0.2379], ["Cu", "8k", 0.25, 0.25, 0.25], ["Au", "4g", 0, 0.3417, 0], ["Au", "4h", 0, 0.3143, 0.5], ["Au", "4i", 0, 0, 0.3366]], "relaxed_in": "r²SCAN", "starting_structure": "a calculated one from the Alexandria database"}, "values": {"sites": {"Au1": {"isomer_shift_mm_per_s": null, "quadrupole_splitting_mm_per_s": -1.46, "Vzz_1e21_V_per_m2": -12.9, "asymmetry": 0.65, "Vzz_axis": "along c"}, "Au2": {"isomer_shift_mm_per_s": null, "quadrupole_splitting_mm_per_s": -2.04, "Vzz_1e21_V_per_m2": -19.2, "asymmetry": 0.03, "Vzz_axis": "along c"}, "Au3": {"isomer_shift_mm_per_s": null, "quadrupole_splitting_mm_per_s": 1.62, "Vzz_1e21_V_per_m2": 15.1, "asymmetry": 0.2, "Vzz_axis": "along c (towards a neighbouring Au)"}}}, "ground_state": {"method": "r²SCAN", "program": "dft", "energy_above_hull_meV_per_atom": 3, "magnetic_order": "none"}, "notes_on_the_results": {"notes": ["The parameters are for atoms at rest. Velocities are for the γ ray of 77.3 keV. The splitting has the sign of eQVzz, for the ground level's tabulated quadrupole moment Q of +547 mb (Stone, IAEA, INDC(NDS)-0833, 2021). A site's number counts its element's sites in the structure's order.", "At Au1 the isomer shift comes out as +2.02 mm/s.", "At Au2 the isomer shift comes out as +2.89 mm/s.", "At Au3 the isomer shift comes out as +2.41 mm/s.", "By Löwdin's projections in the DFT code, Au1's d orbitals hold 9.77 electrons, and dxy + dx²−y² − (dxz + dyz)/2 − dz² is +0.02, with z along the axis of Vzz; Au2's d orbitals hold 9.74 electrons, and dxy + dx²−y² − (dxz + dyz)/2 − dz² is +0.03, with z along the axis of Vzz; Au3's d orbitals hold 9.77 electrons, and dxy + dx²−y² − (dxz + dyz)/2 − dz² is 0.00, with z along the axis of Vzz. These counts move charge from anions to cations, so they compare only between sites with like neighbours, and to about 0.03 electron. A positive imbalance makes Vzz more positive, but uneven p orbitals, which aren't counted, often outweigh it.", "The isomer shift is against a source in Pt, from the density at the nucleus by a straight line that is fitted to the measured shifts of 12 sites. It misses those by nearly a fifth of their range, so the shift isn't given as a value."]}, "run_times": {"this_property": ["r²SCAN single point with electric field gradients (13 atoms, 1,215 k-points): 1.7 min on 4 vCPUs (Intel Xeon).", "r²SCAN single point with electric field gradients on a coarser k-mesh as a check (13 atoms, 500 k-points): 94 s on 4 vCPUs (Intel Xeon).", "r²SCAN single point (13 atoms, 500 k-points): 21 s on 16 vCPUs (AMD EPYC).", "Together these used 19 vCPU-minutes."]}}